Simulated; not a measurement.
{"formula": "YPtZn2Al", "space_group": "Imm2", "property": "electric field gradients and quadrupole couplings", "method": {"name": "r²SCAN", "program": "dft", "known_error": "These runs use's own PAW data, which differ from the ground state's."}, "notes": ["The gradients are for atoms at rest. Vzz is the tensor's principal value of largest size. A coupling is the size of eQVzz/h, for the isotope's tabulated quadrupole moment Q (Stone, IAEA, INDC(NDS)-0833, 2021). A site's number counts its element's sites in the structure's order.", "Spin–orbit coupling is left out, which can move the gradients at and beside Pt. In our tests it moved some heavy elements' by next to nothing, and Bi's in Bi₂Se₃ by over half.", "We haven't compared a gradient at Pt with measurement, so the known error doesn't cover it."], "caution": "Some of these results are doubtful; see the notes after them.", "values": {"sites": {"Y": {"Vzz_1e21_V_per_m2": 7.49, "asymmetry": 0.02}, "Pt": {"Vzz_1e21_V_per_m2": 15.7, "asymmetry": 0.79, "Vzz_axis": "along a"}, "Zn1": {"Vzz_1e21_V_per_m2": -3.99, "asymmetry": 0.86, "isotope": "67Zn", "quadrupole_coupling_size_MHz": 11.8, "highest_NQR_line_MHz": 3.19}, "Zn2": {"Vzz_1e21_V_per_m2": 4.07, "asymmetry": 0.07, "isotope": "67Zn", "quadrupole_coupling_size_MHz": 12.0, "highest_NQR_line_MHz": 3.6}, "Al": {"Vzz_1e21_V_per_m2": -1.28, "asymmetry": 0.69, "isotope": "27Al", "quadrupole_coupling_size_MHz": 4.52, "highest_NQR_line_MHz": 1.26}}}, "structure": {"cell": {"a": 3.841, "b": 4.14, "c": 11.423}, "sites": [["Y", "2a", 0, 0, 0], ["Pt", "2a", 0, 0, 0.3925], ["Zn", "2a", 0, 0, 0.6121], ["Zn", "2b", 0, 0.5, 0.2547], ["Al", "2b", 0, 0.5, 0.7522]], "relaxed_in": "r²SCAN", "starting_structure": "a calculated one from the Alexandria database"}, "ground_state": {"method": "r²SCAN", "program": "dft", "energy_above_hull_meV_per_atom": 83, "magnetic_order": "none"}, "notes_on_the_results": {"notes": ["By Löwdin's projections in the DFT code, Pt's d orbitals hold 9.16 electrons, and dxy + dx²−y² − (dxz + dyz)/2 − dz² is +0.04, with z along the axis of Vzz. These counts move charge from anions to cations, so they compare only between sites with like neighbours, and to about 0.03 electron. A positive imbalance makes Vzz more positive, but uneven p orbitals, which aren't counted, often outweigh it.", "The gradient at Pt is what is left of large parts that cancel.", "At Y, Zn1, Zn2 and Al, a coarser mesh of k-points may change the gradient by up to a quarter, or by 0.04 × 10²¹ V/m² where it is small.", "Where the asymmetry is near 1, Vzz's sign and axis say little."]}, "run_times": {"this_property": ["r²SCAN single point with electric field gradients (5 atoms, 4,320 k-points): 2.5 min on 4 vCPUs (Intel Xeon).", "r²SCAN single point with electric field gradients on a coarser k-mesh as a check (5 atoms, 2,304 k-points): 30 s on 4 vCPUs (Intel Xeon).", "r²SCAN single point (5 atoms, 972 k-points): 25 s on 4 vCPUs (AMD EPYC).", "Together these used 13 vCPU-minutes."]}}